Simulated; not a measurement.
{"material": "I4/mcm Fe₂B(101) on P4/mmm TiAlN₂(001) [rock salt (100)]", "family": "joints between two conductors", "design": {"substrate": "TiAlN2", "film": "Fe2B", "fit": 1}, "method": "One abrupt interface between two stoichiometric slabs in vacuum, at 0 K, with the film strained to the substrate. Indices are on the axes of each space group's standard setting. Each crystal was relaxed beforehand in r²SCAN+rVV10 in VASP. The learned potential PET-MAD ranked its faces and endings, and with D3 chose the arrangement, and but for magnetic metals and some other magnets set the film's thinning and inner displacements and each slab's far face, which DFT holds as they are. r²SCAN+rVV10 in our DFT code (PAW, 480 eV, dipole correction) relaxed up to 6 Å on each side of the interface, and the same atoms of each slab alone, for up to three pairs of endings. The values are those of the pair with the highest work of separation less the cost of its two cuts, which is the potential's less what the bare slabs gain in DFT.", "check_against_measurements": {"summary": "The works were compared with published values for 30 pairs. The 6 pairs of solid elements, whose values rest on estimated surface energies, were 0.27 J/m² off (root mean square), but the 24 of a metal on a carbide, nitride or boride, mostly measured as liquid drops and then raised by 28% (the median by which the solid metals' calculated surface energies exceed their liquids' measured surface tensions), were 1.3 J/m² too high on average, and their differences hardly beat predicting none (1.15 against 1.26 J/m²). The work functions of 41 faces, nearly all of elements, were 0.31 eV off, and 0.11 eV too low on average. Works between other compounds, and the distance, are unchecked. About a fifth of the library was added after this comparison: most of its magnets, ordered alloys and semimetals, every crystal of over 24 atoms, and those with Pr, Nd or a noble gas.", "properties": {"work of separation": {"bar": "missed, with an error in a change of 1.18 J/m², against a bar of 0.45 and 1.44 for predicting no change", "least_change_taken_as_resolved": "1.45 J/m²"}, "contact potential": {"bar": "missed, with an error in a change of 0.41 eV, against a bar of 0.30 and 0.82 for predicting no change", "least_change_taken_as_resolved": "0.45 eV"}}}, "warnings": ["Under this face, TiAlN₂'s ordered cell has planes with unlike shares of Al and Ti, where a random alloy's are alike. So its bare levels and the values belong to this ordering and ending, and needn't be the alloy's.", "TiAlN₂ is a small ordered cell, which stands for a crystal whose mixed atoms are usually disordered.", "Nothing tests how far the two crystals would react in time, or whether this interface could be grown. Other faces, endings or oxygen contents can give very different values."], "substrate": {"formula": "TiAlN2", "space_group": "P4/mmm", "lattice_lengths_A": [2.923, 2.923, 4.207], "face": "(001)", "cells_in_the_ending": 1, "outer_planes_before_relaxing": "TiN, AlN at 2.1 Å", "on_the_relaxed_bare_face": "each element's outermost atom lies at a depth of 0.0 Å for N, 0.0 Å for Ti and 2.1 Å for Al", "bare_work_function_eV": 1.64}, "film": {"formula": "Fe2B", "space_group": "I4/mcm", "lattice_lengths_A": [5.081, 5.081, 4.226], "face": "(101)", "cells_in_the_ending": 1, "outer_planes_before_relaxing": "FeB, Fe at 0.5 Å, FeB at 1.8 Å, Fe at 2.2 Å", "on_the_relaxed_bare_face": "each element's outermost atom lies at a depth of 0.0 Å for Fe and 0.4 Å for B", "note": "The lattice lengths are the unstrained crystal's, and the bare levels the strained film's.", "bare_work_function_eV": 4.24}, "fit": "4 cells of Fe₂B(101) on 8 of TiAlN₂(001), with [1-1-1] along [110], in 68.4 Å² and 180 atoms; the film is strained by +2.7% and −0.9% in the plane and −1.0% along its normal", "values": {"work_of_separation_J_per_m2": 3.06, "shortest_distance_across_A": 2.0, "contact_potential_eV": 2.61}, "standard_errors": {}, "definitions": {"work_of_separation_J_per_m2": "The energy to part the interface into two relaxed slabs, with the film still strained.", "shortest_distance_across_A": "The shortest distance between an atom of the substrate and one of the film.", "contact_potential_eV": "The film's work function less the substrate's, on the bare faces that join."}, "search": ["the learned potential PET-MAD, with D3's dispersion, relaxed 32 placings of 2 pairs of endings, and has a work of separation of 3.18 J/m² for this one", "TiAlN₂ ends, before relaxing and in one cell of its face, in TiN, AlN at 2.1 Å", "Fe₂B ends, before relaxing and in one cell of its face, in FeB, Fe at 0.5 Å, FeB at 1.8 Å, Fe at 2.2 Å", "TiAlN₂'s indices are on its ordered cell's axes, and its (001) is the (100) face of its parent rock salt", "the potential has no spin, and was given Cr in place of Fe", "in the search, ferromagnetic Fe₂B kept its bulk's structure throughout"], "other_endings": ["in the same DFT with TiAlN₂ ending in AlN, TiN at 2.1 Å, which ranks 0.97 J/m² behind: contact potential +1.67 eV and work of separation 2.08 J/m², with a bare work function of 2.57 eV for TiAlN₂ and Fe–N nearest across (its joined cell's furthest atom, of Al, moved 1.13 Å)"], "bonding": "shortest distance across 2.00 Å (Fe–N, the film's atom first); contacts within 1.17 times their covalent radii and 0.7 Å of both atoms' shortest: Fe–N 5.9 per nm² at 2.00–2.27 Å, B–Ti 5.9 per nm² at 2.29–2.70 Å, Fe–Ti 24.9 per nm² at 2.34–3.21 Å", "structure": {"cell_A": [[2.923, 2.923, 0.0], [-11.694, 11.694, 0.0], [0.0, 0.0, 35.84]], "symbols": "Al N Ti N Al N Ti N Al N Ti N Al N Ti N Al N Ti N Al N Ti N Al N Ti N Al N Ti N Al N Ti N Al N Ti N Al N Ti N Al N Ti N Al N Ti N Al N Ti N Al N Ti N Al N Ti N Al N Ti N Al N Ti N Al N Ti N Al N Ti N Al N Ti N Al N Ti N Al N Ti N Al N Ti N Fe B Fe Fe B Fe Fe B Fe Fe B Fe Fe B Fe Fe B Fe Fe B Fe Fe B Fe Fe B Fe Fe B Fe Fe B Fe Fe B Fe Fe B Fe Fe B Fe Fe B Fe Fe B Fe Fe B Fe Fe B Fe Fe B Fe Fe B Fe Fe B Fe Fe B Fe Fe B Fe Fe B Fe Fe B Fe Fe B Fe Fe B Fe Fe B Fe", "substrate_atoms": 96, "positions_from_the_learned_potential_A": [[-8.77, 8.77, 6.59], [-7.31, 10.23, 6.51], [-7.31, 10.23, 8.67], [-5.85, 11.69, 8.67], [-8.77, 8.77, 10.75], [-7.31, 10.23, 10.75], [-7.31, 10.2, 12.88], [-5.85, 11.66, 12.82], [-5.87, 11.64, 15.0], [-7.35, 10.18, 14.94], [-7.46, 10.13, 17.27], [-5.96, 11.62, 16.91], [-8.77, 11.7, 6.59], [-7.31, 13.16, 6.51], [-7.31, 13.16, 8.67], [-8.77, 11.69, 8.67], [-8.77, 11.69, 10.75], [-10.23, 10.23, 10.75], [-7.31, 13.11, 12.84], [-8.77, 11.65, 12.79], [-8.82, 11.62, 15.0], [-7.35, 13.07, 14.88], [-7.49, 13.03, 17.09], [-8.95, 11.57, 16.99], [-5.85, 5.85, 6.59], [-4.39, 7.31, 6.51], [-4.39, 7.31, 8.67], [-2.92, 8.77, 8.67], [-5.85, 5.85, 10.75], [-4.39, 7.31, 10.75], [-4.38, 7.32, 12.89], [-5.84, 5.86, 12.82], [-5.82, 5.89, 15.11], [-4.35, 7.34, 14.98], [-4.3, 7.36, 17.51], [-5.81, 5.94, 17.06], [-5.85, 8.77, 6.59], [-4.39, 10.23, 6.51], [-4.39, 10.23, 8.67], [-5.85, 8.77, 8.67], [-5.85, 8.77, 10.75], [-7.31, 7.31, 10.75], [-4.38, 10.22, 12.88], [-5.84, 8.76, 12.83], [-5.83, 8.75, 15.1], [-4.38, 10.22, 14.96], [-4.41, 10.22, 17.24], [-5.86, 8.77, 17.09], [-2.92, 2.93, 6.59], [-1.47, 4.39, 6.51], [-1.46, 4.38, 8.67], [-0.0, 5.85, 8.67], [-2.92, 2.92, 10.75], [-1.46, 4.39, 10.75], [-1.48, 4.44, 12.86], [-2.92, 2.96, 12.8], [-2.92, 3.0, 14.98], [-1.46, 4.47, 14.87], [-1.23, 4.37, 17.36], [-2.78, 2.98, 16.94], [-2.92, 5.85, 6.59], [-1.47, 7.31, 6.51], [-1.46, 7.31, 8.67], [-2.92, 5.85, 8.67], [-2.92, 5.85, 10.75], [-1.46, 7.31, 10.75], [-4.38, 4.43, 12.87], [-2.92, 5.89, 12.8], [-2.86, 5.94, 15.09], [-4.34, 4.47, 14.95], [-4.15, 4.52, 17.18], [-2.7, 5.99, 17.07], [-0.0, 0.0, 6.59], [1.46, 1.46, 6.51], [1.46, 1.46, 8.67], [2.92, 2.92, 8.67], [0.0, 0.0, 10.75], [-10.23, 13.16, 10.75], [-10.22, 13.12, 12.84], [-8.78, 14.59, 12.78], [-8.76, 14.55, 14.87], [-10.23, 13.08, 14.81], [1.35, 1.43, 17.22], [-8.83, 14.54, 16.75], [-0.0, 2.93, 6.59], [1.46, 4.39, 6.51], [1.46, 4.38, 8.67], [-0.0, 2.92, 8.67], [0.0, 2.92, 10.75], [1.46, 4.39, 10.75], [-1.47, 1.48, 12.81], [-0.0, 2.93, 12.78], [0.0, 2.94, 14.8], [-1.47, 1.49, 14.78], [-1.41, 1.42, 16.81], [0.03, 2.91, 16.63], [-4.66, 6.37, 29.33], [-6.22, 7.93, 29.07], [-4.38, 9.0, 28.8], [-2.83, 7.44, 27.72], [-7.57, 7.78, 27.46], [-5.48, 7.14, 27.19], [-4.42, 9.0, 26.12], [-5.26, 5.44, 25.85], [-7.07, 8.7, 25.58], [-5.52, 7.14, 24.51], [-3.68, 8.21, 24.24], [-5.24, 9.77, 23.97], [-7.11, 8.7, 22.9], [-5.02, 8.06, 22.63], [-6.1, 6.21, 22.37], [-5.29, 9.76, 21.29], [-6.37, 7.91, 21.02], [-4.28, 7.28, 20.76], [-6.15, 6.21, 19.68], [-7.71, 7.76, 19.42], [-5.87, 8.84, 19.15], [-1.0, 4.18, 29.33], [-2.57, 5.74, 29.07], [-3.65, 3.89, 28.8], [-2.1, 2.32, 27.72], [-3.91, 5.59, 27.46], [-1.82, 4.95, 27.19], [-3.69, 3.88, 26.12], [-1.6, 3.24, 25.85], [-3.41, 6.51, 25.58], [-1.87, 4.94, 24.51], [-2.95, 3.09, 24.24], [-4.51, 4.65, 23.97], [-3.46, 6.5, 22.9], [-1.37, 5.87, 22.63], [-2.45, 4.02, 22.37], [-4.56, 4.65, 21.29], [-2.71, 5.72, 21.02], [-0.62, 5.08, 20.76], [-2.49, 4.01, 19.68], [-4.06, 5.57, 19.42], [-2.21, 6.64, 19.15], [-9.04, 13.68, 29.33], [1.09, 3.54, 29.07], [0.01, 1.69, 28.8], [-10.14, 11.82, 27.72], [-0.26, 3.39, 27.46], [1.83, 2.76, 27.19], [-0.04, 1.69, 26.12], [-9.64, 12.74, 25.85], [0.24, 4.32, 25.58], [1.79, 2.75, 24.51], [0.71, 0.9, 24.24], [-0.86, 2.46, 23.97], [0.2, 4.31, 22.9], [-0.64, 0.75, 22.63], [1.21, 1.83, 22.37], [-0.9, 2.45, 21.29], [0.94, 3.53, 21.02], [-11.59, 11.66, 20.76], [1.16, 1.82, 19.68], [-0.4, 3.38, 19.42], [-1.48, 1.53, 19.15], [-8.31, 8.56, 29.33], [-9.88, 10.12, 29.07], [-8.03, 11.19, 28.8], [-6.49, 9.63, 27.72], [-8.3, 12.89, 27.46], [-9.13, 9.34, 27.19], [-8.08, 11.19, 26.12], [-5.99, 10.55, 25.85], [-10.72, 10.89, 25.58], [-9.18, 9.33, 24.51], [-7.33, 10.4, 24.24], [-8.9, 11.96, 23.97], [-10.77, 10.89, 22.9], [-8.68, 10.25, 22.63], [-6.83, 11.33, 22.37], [-8.94, 11.95, 21.29], [-10.02, 10.1, 21.02], [-7.93, 9.47, 20.76], [-6.88, 11.32, 19.68], [-8.44, 12.88, 19.42], [-9.52, 11.03, 19.15]], "relaxed_positions_A": [[-8.77, 8.77, 6.59], [-7.31, 10.23, 6.51], [-7.31, 10.23, 8.67], [-5.85, 11.69, 8.67], [-8.77, 8.77, 10.75], [-7.31, 10.23, 10.75], [-7.32, 10.22, 12.88], [-5.86, 11.68, 12.83], [-5.91, 11.68, 15.05], [-7.37, 10.22, 14.97], [-7.47, 10.18, 17.3], [-5.98, 11.67, 17.0], [-8.77, 11.7, 6.59], [-7.31, 13.16, 6.51], [-7.31, 13.16, 8.67], [-8.77, 11.69, 8.67], [-8.77, 11.69, 10.75], [-10.23, 10.23, 10.75], [-7.32, 13.14, 12.86], [-8.78, 11.68, 12.81], [-8.85, 11.68, 15.04], [-7.36, 13.12, 14.92], [-7.49, 13.11, 17.21], [-8.95, 11.65, 17.02], [-5.85, 5.85, 6.59], [-4.39, 7.31, 6.51], [-4.39, 7.31, 8.67], [-2.92, 8.77, 8.67], [-5.85, 5.85, 10.75], [-4.39, 7.31, 10.75], [-4.39, 7.33, 12.88], [-5.85, 5.87, 12.84], [-5.84, 5.89, 15.1], [-4.38, 7.35, 15.0], [-4.36, 7.38, 17.38], [-5.83, 5.93, 17.06], [-5.85, 8.77, 6.59], [-4.39, 10.23, 6.51], [-4.39, 10.23, 8.67], [-5.85, 8.77, 8.67], [-5.85, 8.77, 10.75], [-7.31, 7.31, 10.75], [-4.39, 10.24, 12.88], [-5.86, 8.78, 12.85], [-5.87, 8.78, 15.08], [-4.41, 10.25, 14.98], [-4.46, 10.27, 17.28], [-5.89, 8.79, 17.04], [-2.92, 2.93, 6.59], [-1.47, 4.39, 6.51], [-1.46, 4.38, 8.67], [-0.0, 5.85, 8.67], [-2.92, 2.92, 10.75], [-1.46, 4.39, 10.75], [-1.47, 4.44, 12.86], [-2.93, 2.97, 12.81], [-2.92, 3.01, 15.0], [-1.46, 4.48, 14.9], [-1.28, 4.46, 17.39], [-2.83, 3.05, 16.95], [-2.92, 5.85, 6.59], [-1.47, 7.31, 6.51], [-1.46, 7.31, 8.67], [-2.92, 5.85, 8.67], [-2.92, 5.85, 10.75], [-1.46, 7.31, 10.75], [-4.39, 4.43, 12.87], [-2.92, 5.89, 12.82], [-2.88, 5.92, 15.09], [-4.36, 4.48, 14.96], [-4.23, 4.52, 17.27], [-2.78, 5.98, 17.05], [-0.0, 0.0, 6.59], [1.46, 1.46, 6.51], [1.46, 1.46, 8.67], [2.92, 2.92, 8.67], [0.0, 0.0, 10.75], [-10.23, 13.16, 10.75], [-10.23, 13.15, 12.85], [-8.78, 14.62, 12.8], [-8.79, 14.61, 14.96], [-10.24, 13.14, 14.85], [1.34, 1.53, 17.35], [-8.84, 14.63, 16.87], [-0.0, 2.93, 6.59], [1.46, 4.39, 6.51], [1.46, 4.38, 8.67], [-0.0, 2.92, 8.67], [0.0, 2.92, 10.75], [1.46, 4.39, 10.75], [-1.47, 1.49, 12.84], [-0.0, 2.95, 12.81], [-0.0, 2.96, 14.9], [-1.47, 1.51, 14.84], [-1.44, 1.53, 17.03], [0.02, 2.99, 16.77], [-4.63, 6.26, 29.31], [-6.2, 7.82, 29.05], [-4.35, 8.89, 28.78], [-2.81, 7.33, 27.7], [-7.54, 7.67, 27.44], [-5.45, 7.04, 27.17], [-4.4, 8.89, 26.1], [-5.23, 5.33, 25.83], [-7.04, 8.6, 25.56], [-5.5, 7.03, 24.49], [-3.65, 8.1, 24.22], [-5.21, 9.67, 23.94], [-7.06, 8.61, 22.82], [-4.97, 7.94, 22.58], [-6.05, 6.08, 22.28], [-5.22, 9.63, 21.25], [-6.32, 7.8, 20.9], [-4.28, 7.15, 20.58], [-6.02, 5.99, 19.31], [-7.5, 7.61, 19.54], [-5.84, 8.8, 19.04], [-0.98, 4.07, 29.31], [-2.54, 5.63, 29.05], [-3.62, 3.78, 28.78], [-2.08, 2.21, 27.7], [-3.89, 5.48, 27.44], [-1.8, 4.84, 27.17], [-3.67, 3.77, 26.1], [-1.58, 3.14, 25.83], [-3.39, 6.4, 25.56], [-1.85, 4.84, 24.49], [-2.92, 2.99, 24.22], [-4.52, 4.54, 23.96], [-3.46, 6.36, 22.83], [-1.31, 5.73, 22.68], [-2.47, 3.92, 22.33], [-4.67, 4.36, 21.28], [-2.86, 5.43, 20.89], [-0.72, 4.9, 20.69], [-2.5, 3.63, 19.46], [-4.09, 5.09, 19.53], [-2.44, 6.26, 19.05], [-9.02, 13.57, 29.31], [1.11, 3.44, 29.05], [0.03, 1.59, 28.78], [-10.12, 11.71, 27.7], [-0.23, 3.29, 27.44], [1.86, 2.65, 27.17], [-0.01, 1.58, 26.1], [-9.62, 12.64, 25.83], [0.27, 4.21, 25.56], [1.81, 2.65, 24.49], [0.73, 0.8, 24.22], [-0.83, 2.37, 23.98], [0.21, 4.22, 22.9], [-0.57, 0.67, 22.68], [1.29, 1.74, 22.36], [-0.91, 2.36, 21.41], [0.94, 3.41, 21.1], [-11.49, 11.68, 20.79], [1.27, 1.78, 19.77], [-0.27, 3.19, 19.54], [-1.38, 1.37, 19.36], [-8.29, 8.46, 29.31], [-9.85, 10.01, 29.05], [-8.01, 11.09, 28.78], [-6.46, 9.52, 27.7], [-8.27, 12.79, 27.44], [-9.11, 9.23, 27.17], [-8.05, 11.08, 26.1], [-5.96, 10.45, 25.83], [-10.7, 10.79, 25.56], [-9.15, 9.22, 24.49], [-7.31, 10.3, 24.22], [-8.84, 11.88, 23.96], [-10.66, 10.81, 22.87], [-8.57, 10.21, 22.58], [-6.71, 11.28, 22.3], [-8.77, 11.97, 21.28], [-9.84, 10.16, 20.93], [-7.74, 9.55, 20.62], [-6.59, 11.43, 19.43], [-8.1, 13.03, 19.53], [-9.27, 11.29, 19.09]], "largest_force_eV_per_A": 0.072}, "run_times": ["structure search with the learned potential PET-MAD and D3 (180 atoms): 464 s on 16 vCPUs (AMD EPYC).", "r²SCAN+rVV10 relaxation of a slab in our DFT code, 6 runs (84 to 180 atoms): 89 to 3,752 s each on 16 vCPUs (AMD EPYC, Intel Xeon).", "r²SCAN+rVV10 single point of a slab in our DFT code, 2 runs (180 atoms): 506 to 578 s each on 60 vCPUs (Intel Xeon).", "r²SCAN+rVV10 single point of a slab in our DFT code, 3 runs (84 to 96 atoms): 50 to 367 s each on 16 vCPUs (AMD EPYC, Intel Xeon)."]}